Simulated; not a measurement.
{"formula": "Mo5O12F3", "space_group": "P1", "property": "a calculation that gave no result", "of": {"calculation": "a fit to the energies of spin orders", "settings": {"transition": "Néel"}}, "method": {"name": "a fit to the energies of spin orders, for the crystal as relaxed in r²SCAN+U (U = 2.7 eV on Mo)", "program": "The DFT code for the ground state"}, "notes": ["The remaining notes are on the crystal's structure and ground state.", "The gap in r²SCAN+U may be too narrow, but a U on Mo or W can also open a gap in a crystal that is really a metal.", "r²SCAN+U can choose the wrong magnetic order, or give one to a crystal that really has none.", "A U can give moments to a compound with one d electron that really has none, as it does the metal SrVO₃, and VO₂, whose ions really pair."], "structure": {"cell": {"a": 5.524, "b": 6.68, "c": 8.439, "alpha": 76.7, "beta": 71.12, "gamma": 89.65}, "sites": [["Mo", "1a", 0, 0, 0], ["Mo", "1a", 0.1124, 0.8058, 0.5985], ["Mo", "1a", 0.4208, 0.6283, 0.1909], ["Mo", "1a", 0.5287, 0.4202, 0.7947], ["Mo", "1a", 0.7677, 0.2216, 0.3913], ["O", "1a", 0.0782, 0.9111, 0.7884], ["O", "1a", 0.1664, 0.8147, 0.0951], ["O", "1a", 0.2747, 0.7175, 0.3981], ["O", "1a", 0.281, 0.2125, 0.8922], ["O", "1a", 0.3677, 0.6072, 0.6961], ["O", "1a", 0.4774, 0.5112, 0.9924], ["O", "1a", 0.5896, 0.4313, 0.2904], ["O", "1a", 0.6697, 0.8264, 0.0884], ["O", "1a", 0.6823, 0.3137, 0.595], ["O", "1a", 0.8662, 0.6075, 0.6962], ["O", "1a", 0.8755, 0.1212, 0.1962], ["O", "1a", 0.9542, 0.0012, 0.4998], ["F", "1a", 0.0882, 0.4192, 0.2944], ["F", "1a", 0.4575, 0.024, 0.4909], ["F", "1a", 0.784, 0.2138, 0.8937]], "relaxed_in": "r²SCAN+U (U = 2.7 eV on Mo)", "starting_structure": "a calculated one from the Alexandria database"}, "ground_state": {"method": "r²SCAN+U", "program": "dft", "energy_above_hull_meV_per_atom": 4, "magnetic_order": "antiferromagnetic"}, "notes_on_the_results": {"notes": ["The calculation in r²SCAN+U (U = 2.7 eV on Mo) gave no ordering temperature. The couplings were to be fitted to the energies of collinear orders. 16 runs were made, in cells of up to 40 atoms, of which 4 are left out, for moments that changed their sizes or directions. The k-meshes have 36 to 72 points. That leaves too few to fix the couplings, so there are no values. Spins that turn over or change size with their order don't follow a Heisenberg model."]}, "run_times": {"this_calculation": ["r²SCAN+U single point, 20 runs (spin-polarised): from 24 s (20 atoms, 72 k-points) to 1.9 min (40 atoms, 45 k-points) on 16 vCPUs (AMD EPYC), summing to 20 min."]}}